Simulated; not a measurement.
{"material": "Hf0.5Zr0.5O2 with Dy on 12.5% of the cation sites and compensating vacancies on 3.12% of the O sites, stress-free", "series": ["Hf0.5Zr0.5O2 with 4 X on cation sites and 2 anion vacancies, in a cell of 32 formula units, stress-free: the element X changes", "Hf0.5Zr0.5O2 with 2n Dy on cation sites and n anion vacancies, in a cell of 32 formula units, stress-free: the number n changes", "Fluorite oxides with 4 Dy on cation sites and 2 anion vacancies, in a cell of 32 formula units, stress-free: the host changes"], "method": "Plane-wave PAW DFT in our DFT code, with static nuclei, in a neutral periodic cell of 32 formula units, Hf14Zr14Dy4O62. Structures were searched with the learned potential PET-MAD, which also proposed the steps, and relaxed on r²SCAN+rVV10's forces at the k-point (¼, ¼, ¼). Values in r²SCAN, PBEsol and LDA are each relaxed again in that functional, on its own lattice, and HSE06's are single points on the r²SCAN+rVV10 structures. Energies, gaps and charges are taken on four k-points that include Γ, after a search for lower electronic states, which also tries spin in the main method, and in the others if the gap is narrow. A gap is between the last filled and the first empty level there, a defect's included. The smooth cutoff is centred at 570 eV, or 510 eV in HSE06. The cell's edges are free and its angles held. The polar phase's long axis is a, its polar and spacer layers alternate along b, and its polar axis is c. Space groups are those of the pure oxides. The starting state was tested for a plateau by relaxing its atoms further, towards 0.001 eV/Å, and then its cell if they moved, and any fall of over 0.5 meV per formula unit was kept. The reversed states and any minimum on a route weren't tested so. The cations are in one fixed quasi-random arrangement. The 4f shell of Dy is held in the core. Coordinations are Hoppe's effective ones, with their weighted bond lengths. The dopants' and vacancies' sites aren't searched again in the reversed state, so it can differ in energy. Uniform reversal is a climbing elastic band on which the rows of anions along c are held in step, as is the ions' net shift along a and b. The atoms are otherwise free. A barrier is its top over the starting state. That top wasn't tested for a second unstable direction, so a lower way may lie beside it. The polarisation is half the charge that a reversal moves along c, by Berry phases. Those phases, and the images' and the reversed state's energies, are at (¼, ¼, ¼). The steepest slope is the field along c at which the band's own path would run downhill throughout. Nothing is relaxed in a field, so it only estimates the intrinsic coercive field. Real films switch by nuclei and moving walls, at lower fields. The free path holds no atoms, and its barrier depends on the cell's size. It was searched with PET-MAD, on which its way between the saddles rests. The other methods have only the saddle that is highest in the main one.", "known_errors": ["The checks against measurements give mean differences, for r²SCAN+rVV10 unless another method is named. Our marks were set beforehand. A value's is in brackets, and changes between compositions or stresses have to be within 50% of their size, with 80% going the right way.", "The polarisation by the tetragonal route, against spontaneous ones inferred from Y-doped HfO2 films: 12% off on 3 values (mark 20%). This met our marks.", "That polarisation, against √3 times the remanent one of (111) HfO2 films with Ce, Y or Zr: 2.1 times as large on 5 values (mark 20%); the changes are 46% off; 2 of 2 go the right way. This missed our marks. A remanent value counts only the part of a film that is polar and switches.", "The steepest slope of a uniform reversal's energy against its polarisation, on the route where it's least, against the coercive fields along c of (111) HfO2 films with Ce, Y or Zr: 7.7 times as large on 5 values (mark 50%). This missed our marks. Films switch by nuclei and moving walls.", "Barriers have no measured values. Other dopants weren't checked, nor the effects of vacancies or strain.", "VASP's r²SCAN+rVV10 differs by 4% on 22 barriers (of 74 meV per formula unit on average).", "In undoped crystals, on 24 barriers (of 106 meV per formula unit on average), the differences from the RPA are 5% for r²SCAN+rVV10, 7% for r²SCAN, 5% for PBEsol, 9% for LDA and 12% for HSE06.", "The free path is searched twice, the second time harder, and the lower sound one is kept. ", "Our DFT code warns that the Berry phases' mesh is coarse, but 2×2×4 k-points changed 15 polarisations by 0.3% at most.", "Another quasi-random arrangement of the dopants changed 48 uniform barriers by 11% on average, and 37 meV per formula unit at most."], "doubts": ["Some of these results are doubtful; see the notes after them."], "starting_state": {"r²SCAN+rVV10": {"a_b_c_A": [5.259, 5.081, 5.129], "volume_per_cation_site_A3": 34.26, "by_element": {"Dy": {"coordination": 6.8, "bond_A": 2.298, "bader_charge_e": 2.2}, "Hf": {"coordination": 6.5, "bond_A": 2.122, "bader_charge_e": 2.72}, "Zr": {"coordination": 6.6, "bond_A": 2.143, "bader_charge_e": 2.68}, "O": {"coordination": 3.4, "bond_A": 2.145, "bader_charge_e": -1.36}}, "mean_anion_shifts_from_fluorite_A": {"tetragonal_along_a": 0.307, "polar_along_c": 0.237, "antipolar_along_c": 0.23}}, "gap_eV": {"r²SCAN+rVV10": 4.16, "HSE06": 5.3}}, "uniform_reversal": {"by the tetragonal structure": {"motion": "The threefold oxygens go back through their fluorite sites, and the same layers end polar.", "no_band_to_a_reversed_state": "In r²SCAN+rVV10 the reversed state relaxed to a structure nearer to the tetragonal phase. It ended 0.28 Å rms from the pure tetragonal phase, with 1 atom over 0.7 Å from its sites, and 17% of the way to the polar phase.", "r²SCAN+rVV10": {"tetragonal_minimum": "a distorted one, in which only 48% of the Hf and Zr that could have eight bonds keep them", "anions'_mean_travel_against_the_cations_A": 0.181, "effective_charge_of_an_anion_over_that_travel_e": -1.95, "images": {"charge_switched_uC_per_cm2": [0.0, 4.4, 9.5, 15.3, 21.2, 27.3, 31.9], "energy_meV_per_formula_unit": [0.0, 17.9, 24.0, 18.2, 5.3, -1.8], "largest_force_left_eV_per_A": 0.08}}, "top": {"r²SCAN+rVV10": {"a_b_c_A": [5.201, 5.105, 5.135], "volume_per_cation_site_A3": 34.08, "by_element": {"Dy": {"coordination": 7.0, "bond_A": 2.304, "bader_charge_e": 2.21}, "Hf": {"coordination": 6.4, "bond_A": 2.12, "bader_charge_e": 2.72}, "Zr": {"coordination": 6.6, "bond_A": 2.15, "bader_charge_e": 2.69}, "O": {"coordination": 3.3, "bond_A": 2.15, "bader_charge_e": -1.36}}, "mean_anion_shifts_from_fluorite_A": {"tetragonal_along_a": 0.235, "polar_along_c": 0.14, "antipolar_along_c": 0.105}}, "gap_eV": {"r²SCAN+rVV10": 4.33, "HSE06": 5.47}}}, "with the layers changing roles": {"motion": "The spacer layers turn polar as the polar ones turn into spacers. Halfway is the Pbcn structure, or the tetragonal one where the antipolar shift vanishes.", "no_band_to_a_reversed_state": "In r²SCAN+rVV10 the reversed state relaxed to a structure nearer to the tetragonal phase. It ended 0.28 Å rms from the pure tetragonal phase, with 1 atom over 0.7 Å from its sites, and 17% of the way to the polar phase."}, "across the cation planes": {"motion": "The threefold oxygens go on through a plane of cations, by the Pbcm structure. That moves charge the opposite way to the other two routes.", "barrier_meV_per_formula_unit": {"r²SCAN+rVV10": 166.2, "r²SCAN": 174.3, "PBEsol": 163.2, "HSE06": 190.6}, "polarisation_uC_per_cm2": {"r²SCAN+rVV10": 70.1, "r²SCAN": 70.5, "PBEsol": 70.1}, "steepest_slope_as_a_field_there_and_back_MV_per_cm": {"r²SCAN+rVV10": [21.0, 29.0], "r²SCAN": [22.3, 30.1], "PBEsol": [21.8, 28.4]}, "reversed_state's_energy_meV_per_formula_unit": {"r²SCAN+rVV10": 24.0, "r²SCAN": 24.2, "PBEsol": 21.9}, "r²SCAN+rVV10": {"anions'_mean_travel_against_the_cations_A": 0.771, "effective_charge_of_an_anion_over_that_travel_e": -2.01, "images": {"charge_switched_uC_per_cm2": [0.0, 6.8, 15.4, 25.8, 39.5, 54.2, 69.6, 89.2, 105.8, 117.1, 125.3, 132.7, 140.2], "energy_meV_per_formula_unit": [0.0, 7.5, 40.5, 85.2, 129.2, 158.5, 166.1, 153.1, 126.4, 109.1, 80.0, 35.2, 24.0], "largest_force_left_eV_per_A": 0.04}}, "top": {"r²SCAN+rVV10": {"a_b_c_A": [5.289, 5.02, 5.085], "volume_per_cation_site_A3": 33.75, "by_element": {"Dy": {"coordination": 6.5, "bond_A": 2.294, "bader_charge_e": 2.2}, "Hf": {"coordination": 6.0, "bond_A": 2.101, "bader_charge_e": 2.7}, "Zr": {"coordination": 6.3, "bond_A": 2.141, "bader_charge_e": 2.67}, "O": {"coordination": 3.1, "bond_A": 2.125, "bader_charge_e": -1.35}}, "mean_anion_shifts_from_fluorite_A": {"tetragonal_along_a": 0.341, "polar_along_c": 0.617, "antipolar_along_c": 0.616}}, "gap_eV": {"r²SCAN+rVV10": 3.7, "HSE06": 4.79}}}}, "lowest_free_path_found": {"search": "PET-MAD relaxed 2 paths, towards 1 reversed state. The one that was kept, by its r²SCAN+rVV10 top, began as the route across the cation planes, taken by single rows of oxygen. It has 13 high summits in PET-MAD, of which r²SCAN+rVV10 refined 1.", "barrier_meV_per_formula_unit": {"r²SCAN+rVV10": 65.6, "r²SCAN": 67.6, "PBEsol": 64.3, "HSE06": 72.6}, "r²SCAN+rVV10": {"barrier_eV_per_cell": 2.1, "barrier_over_the_lowest_uniform_one": 0.39, "rows_of_oxygen_at_the_top": {"under a fifth of the way": 1, "on their way": 2, "over four fifths of the way": 5}}, "top": {"r²SCAN+rVV10": {"a_b_c_A": [5.249, 5.076, 5.12], "volume_per_cation_site_A3": 34.11, "by_element": {"Dy": {"coordination": 6.8, "bond_A": 2.304, "bader_charge_e": 2.21}, "Hf": {"coordination": 6.6, "bond_A": 2.125, "bader_charge_e": 2.72}, "Zr": {"coordination": 6.4, "bond_A": 2.137, "bader_charge_e": 2.67}, "O": {"coordination": 3.3, "bond_A": 2.141, "bader_charge_e": -1.36}}, "mean_anion_shifts_from_fluorite_A": {"tetragonal_along_a": 0.249, "polar_along_c": 0.762, "antipolar_along_c": 0.767}}, "gap_eV": {"r²SCAN+rVV10": 3.85, "HSE06": 4.97}}}, "changes": {"from": "Hf0.5Zr0.5O2, stress-free", "the barrier to uniform reversal across the cation planes, in meV per formula unit": {"r²SCAN+rVV10": 18.0, "r²SCAN": 12.5, "PBEsol": 10.8, "HSE06": 9.1, "methods_agree_on_the_sign": "yes among these, but there is no value in LDA"}, "the barrier on the lowest free path found, in meV per formula unit": {"PBEsol": 8.0, "methods_agree_on_the_sign": "yes among these, but there is no value in LDA"}, "the polarisation that reverses across the cation planes, in μC/cm²": {"r²SCAN+rVV10": 2.8, "r²SCAN": 2.0, "PBEsol": 3.1, "methods_agree_on_the_sign": "yes among these, but there is no value in LDA"}}, "r²SCAN+rVV10_structure_at_the_top_across_the_cation_planes": {"cell_A": [[10.578, 0.0, 0.0], [0.0, 10.04, 0.0], [0.0, 0.0, 10.17]], "fractional_positions": {"Dy": "0.0091 0.0070 0.9801; 0.2447 0.5061 0.2153; 0.5106 0.5128 0.4704; 0.4898 0.7461 0.7370", "Hf": "0.0182 0.0099 0.4854; 0.9815 0.2395 0.7301; 0.0170 0.5112 0.4955; 0.9886 0.7296 0.2288; 0.2526 0.2342 0.4681; 0.2464 0.7278 0.4766; 0.4856 0.2443 0.2225; 0.4904 0.2309 0.7311; 0.5123 0.5146 0.9789; 0.4908 0.7424 0.2124; 0.7335 0.0160 0.7028; 0.7640 0.2256 0.9688; 0.7770 0.2533 0.4704; 0.7653 0.7291 0.9703", "Zr": "0.9854 0.2386 0.2305; 0.0132 0.5092 0.9762; 0.9778 0.7436 0.7366; 0.2340 0.0084 0.2110; 0.2344 0.0121 0.7247; 0.2633 0.2395 0.9643; 0.2362 0.5089 0.7292; 0.2649 0.7478 0.9717; 0.5158 0.0129 0.9899; 0.5261 0.0300 0.4700; 0.7393 0.0060 0.2340; 0.7382 0.5138 0.2415; 0.7296 0.5082 0.7106; 0.7694 0.7430 0.4716", "O": "0.1329 0.1656 0.1049; 0.1262 0.1383 0.3517; 0.1230 0.1525 0.6017; 0.1252 0.1465 0.8454; 0.0530 0.4176 0.1969; 0.2049 0.4235 0.5161; 0.0552 0.4218 0.7166; 0.1879 0.4218 0.9704; 0.1217 0.6589 0.0960; 0.1220 0.6353 0.3550; 0.1196 0.6539 0.6063; 0.1245 0.6434 0.8489; 0.0589 0.9147 0.2156; 0.2187 0.9222 0.4930; 0.0559 0.9259 0.7063; 0.2059 0.9332 0.9909; 0.3770 0.1074 0.1024; 0.3772 0.1008 0.3493; 0.3784 0.1392 0.5934; 0.3827 0.0963 0.8531; 0.3502 0.3479 0.3317; 0.3214 0.3275 0.7723; 0.4214 0.3439 0.0475; 0.3822 0.6121 0.0950; 0.3817 0.6451 0.3512; 0.3636 0.6250 0.5998; 0.3760 0.5888 0.8534; 0.3159 0.8347 0.2084; 0.2958 0.8333 0.7662; 0.4583 0.8247 0.9791; 0.6264 0.1477 0.1048; 0.6266 0.1636 0.3536; 0.6288 0.1682 0.5928; 0.6233 0.1268 0.8481; 0.5669 0.4230 0.2546; 0.7084 0.4343 0.4846; 0.5478 0.4157 0.6958; 0.6676 0.3935 0.9628; 0.6281 0.6356 0.1002; 0.6305 0.6626 0.3467; 0.6316 0.6575 0.5959; 0.6316 0.6324 0.8541; 0.5551 0.9265 0.2591; 0.7017 0.9334 0.4704; 0.5420 0.9433 0.6593; 0.6937 0.9122 0.0135; 0.8685 0.1140 0.1088; 0.8816 0.0928 0.3558; 0.8782 0.1023 0.5974; 0.8620 0.0968 0.8415; 0.8101 0.3284 0.2623; 0.9610 0.3232 0.4742; 0.8057 0.3234 0.7096; 0.9342 0.3231 0.9555; 0.8712 0.6020 0.1005; 0.8843 0.5959 0.3555; 0.8771 0.6073 0.6016; 0.8699 0.5857 0.8450; 0.8150 0.8238 0.2457; 0.9524 0.8262 0.4792; 0.7921 0.8309 0.7325; 0.9420 0.8064 0.9448"}}, "notes_on_the_results": {"doubts": ["In LDA, the reversed state of the route across the cation planes relaxed to a structure nearer to the cubic phase. It ended 0.25 Å rms from the pure cubic phase, with 1 atom over 0.7 Å from its sites, and 14% of the way to the monoclinic phase.", "In LDA no saddle was found near the free path's top, so it has no value there."]}, "run_times": ["tighter r²SCAN+rVV10 relaxations of the phases in our DFT code, 12 runs (94 atoms): 82 to 261 s each on 8 vCPUs (Intel Xeon).", "one route's r²SCAN+rVV10 relaxations and elastic bands in our DFT code, with starts and steps from PET-MAD, 3 runs (94 atoms): 597 to 1,376 s each on 8 vCPUs (AMD EPYC).", "a search for paths with PET-MAD, and its r²SCAN+rVV10 saddles in our DFT code, 2 runs (94 atoms): 1,043 to 1,124 s each on 16 vCPUs (AMD EPYC).", "r²SCAN+rVV10 single points in our DFT code, with a search for lower electronic states and Bader charges (94 atoms): 1,135 s on 16 vCPUs (Intel Xeon).", "the phases, bands and saddle relaxed again in r²SCAN, in our DFT code, with steps from PET-MAD (94 atoms): 1,302 s on 8 vCPUs (AMD EPYC).", "tighter r²SCAN relaxations of the phases in our DFT code (94 atoms): 428 s on 8 vCPUs (Intel Xeon).", "r²SCAN single points in our DFT code, with a search for lower electronic states (94 atoms): 387 s on 16 vCPUs (AMD EPYC).", "the phases, bands and saddle relaxed again in PBEsol, in our DFT code, with steps from PET-MAD (94 atoms): 834 s on 8 vCPUs (AMD EPYC).", "tighter PBEsol relaxations of the phases in our DFT code (94 atoms): 280 s on 8 vCPUs (Intel Xeon).", "PBEsol single points in our DFT code, with a search for lower electronic states (94 atoms): 213 s on 16 vCPUs (AMD EPYC).", "the phases, bands and saddle relaxed again in LDA, in our DFT code, with steps from PET-MAD (94 atoms): 862 s on 8 vCPUs (AMD EPYC).", "tighter LDA relaxations of the phases in our DFT code (94 atoms): 508 s on 8 vCPUs (Intel Xeon).", "LDA single points in our DFT code, with a search for lower electronic states (94 atoms): 149 s on 16 vCPUs (AMD EPYC).", "HSE06 single points in our DFT code, with a search for lower electronic states (94 atoms): 57 s on one H200.", "r²SCAN+rVV10 single points in our DFT code, with a search for lower electronic states and Berry phases (94 atoms): 757 s on 16 vCPUs (AMD EPYC).", "r²SCAN single points in our DFT code, with a search for lower electronic states and Berry phases (94 atoms): 491 s on 16 vCPUs (AMD EPYC).", "PBEsol single points in our DFT code, with a search for lower electronic states and Berry phases (94 atoms): 298 s on 16 vCPUs (AMD EPYC).", "r²SCAN+rVV10 single points in our DFT code, with a search for lower electronic states, 2 runs (94 atoms): 144 to 155 s each on 16 vCPUs (AMD EPYC)."]}